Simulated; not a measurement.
{"formula": "Rb2K3IrO6", "space_group": "C2/m", "property": "band gap", "method": {"name": "HSE06, without phonons or spin–orbit coupling", "program": "The DFT code (and the DFT code for the ground state's spin–orbit coupling)", "known_error": "In our one test on a magnet of a 4d or 5d metal HSE06's gap was about 2 eV wider than the measured one, and in 44 magnetic insulators of 3d metals it missed by 0.7 eV on average."}, "notes": ["Whether the gap is direct is judged in the zone of the magnetic cell, which is twice as large as the crystal's primitive cell and folds its bands.", "Spin–orbit coupling, which is left out, may change this gap.", "An atomic sphere holds only a third to three quarters of a 4d or 5d ion's spin.", "The remaining notes are on the crystal's structure and ground state.", "The magnetic orders were compared without spin–orbit coupling, which is strong on Ir, and can change which is lowest.", "r²SCAN can choose the wrong magnetic order, or give one to a crystal that really has none."], "caution": "Some of these results are doubtful; see the notes after them.", "values": {"band_gap_eV": 1.34, "gap_type": "indirect", "least_direct_gap_eV": 1.37, "band_gap_with_spin_orbit_eV": null, "sizes_of_the_largest_moments_within_atomic_spheres_μB": {"Ir": 0.79, "O": 0.23}}, "structure": {"cell": {"a": 6.577, "b": 11.34, "c": 6.16, "beta": 111.33}, "sites": [["Rb", "4g", 0, 0.167, 0], ["K", "2c", 0, 0, 0.5], ["K", "4h", 0, 0.3394, 0.5], ["Ir", "2b", 0, 0.5, 0], ["O", "4i", 0.3254, 0, 0.1875], ["O", "8j", 0.1849, 0.3797, 0.1986]], "relaxed_in": "r²SCAN", "starting_structure": "a calculated one from the Alexandria database"}, "ground_state": {"method": "r²SCAN", "program": "The DFT code, and the DFT code for spin–orbit coupling, in r²SCAN's locally collinear form", "energy_above_hull_meV_per_atom": 13, "band_gap_eV": 0.2, "band_gap_with_spin_orbit_eV": 0.26, "magnetic_order": "antiferromagnetic"}, "notes_on_the_results": {"notes": ["HSE06 can hold up moments and open a false gap in a compound of a 4d or 5d metal that is really a metal, as many ruthenates and molybdates are.", "HSE06 with spin–orbit coupling isn't set up here for magnets. The change that the coupling makes in r²SCAN would leave a gap of 1.39 eV, but what it does to this partly filled shell there needn't hold in HSE06.", "The remaining notes are on the crystal's structure and ground state.", "In its magnetic order, a distortion strains the crystal by up to 0.3% and shifts atoms by up to 0.05 Å, which is averaged out in the structure that is given.", "The two runs' gaps are 0.26 eV with the coupling and 0.21 eV without it. The gap with the coupling is given as it stands, so its difference from the ground state's own gap includes the change of PAW data. The spins' common axis was held where it started, and another may be lower in energy.", "With spin–orbit coupling, Ir's spin density can point many ways within each atom, and r²SCAN has no unique form for that. The run with it takes the locally collinear form, which follows the spin's direction at each point. The gap and Ir's spin can depend strongly on that choice, and on the code. The projected form, which is the DFT code's default and takes only the spin along one axis, tends to give narrower gaps, and the multicollinear form wider ones. None is known to be the most accurate."]}, "run_times": {"this_property": ["HSE06 single point with band energies, 2 runs (24 atoms, 24 k-points, spin-polarised): 94 s (bands at 8 k-points) and 1.8 min (bands at 7 k-points) on 32 vCPUs (Intel Xeon)."]}}